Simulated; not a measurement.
{"formula": "CaFeCoAs2", "space_group": "I-4m2", "property": "Bader charges", "method": {"name": "r²SCAN, with Bader's analysis of the density", "program": "our DFT code", "known_error": "In our tests on over 100 crystals, our DFT code's and VASP's mean charges of an element differed by 0.01 e in the median, and by about 0.3 e at most, in perchlorates, where our DFT code's match a calculation with all the electrons."}, "notes": ["A Bader charge is not an oxidation state: in a salt it's usually smaller, and in an alloy it also counts how the atoms share the space.", "Our own script averages the atoms' charges, and gives any maximum of the density on a bond between two like atoms of a non-metal or metalloid to those atoms.", "Electrons between the atoms, as in an electride, count as an atom's unless the density has a maximum there.", "The remaining notes are on the crystal's structure and ground state.", "r²SCAN puts the magnetic metals Cr, Fe and Co too low in energy beside many of their compounds, so one that has been made can seem unstable, most of all where that element is among its competing phases.", "r²SCAN can give a metal moments that are too large, or that the real one lacks, and can choose the wrong order."], "structure": {"cell": {"a": 3.948, "c": 11.302}, "sites": [["Ca", "2a", 0, 0, 0], ["Fe", "2c", 0, 0.5, 0.25], ["Co", "2d", 0, 0.5, 0.75], ["As", "4e", 0, 0, 0.3643]], "relaxed_in": "r²SCAN", "starting_structure": "a calculated one from the Alexandria database"}, "values": {"mean_charges_e": {"Ca": 1.45, "Fe": 0.4, "Co": 0.12, "As": -0.99}, "mean_basin_volumes_Å3": {"Ca": 14.0, "Fe": 12.7, "Co": 13.3, "As": 24.0}}, "ground_state": {"method": "r²SCAN", "program": "our DFT code", "energy_above_hull_meV_per_atom": 98, "magnetic_order": "antiferromagnetic"}, "run_times": {"this_property": ["Our DFT code, r²SCAN single point with Bader charges (10 atoms, 560 k-points, spin-polarised): 74 s on 16 vCPUs (AMD EPYC)."]}}